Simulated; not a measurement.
{"formula": "AgInSiSe4", "space_group": "I-4", "property": "effective masses", "method": {"name": "r²SCAN+rVV10 without spin–orbit coupling or phonons, as the bare bands' conductivity masses, averaged over each edge's carriers at 300 K", "program": "The DFT code and BoltzTraP2 26.3.1", "known_error": "In our tests against HSE06 with spin–orbit coupling, r²SCAN's mean masses were 8% off for the electrons of 12 semiconductors and 13% off for the holes of nine, which were mostly too light."}, "notes": ["A carrier's mass is the harmonic mean over directions.", "The distance to the next band is the least at one k-point, among the states within 0.1 eV of the edge.", "Coordinates of k are in the reciprocal axes of the conventional cell.", "The remaining notes are on the crystal's structure and ground state.", "r²SCAN+rVV10 puts Cu's and Ag's filled d levels too high, so such a compound's gap is typically 0.6 to 1.1 eV too narrow, and can close."], "caution": "Some of these results are doubtful; see the notes after them.", "structure": {"cell": {"a": 5.755, "c": 10.716}, "sites": [["Ag", "2a", 0, 0, 0], ["In", "2c", 0, 0.5, 0.25], ["Si", "2b", 0, 0, 0.5], ["Se", "8g", 0.1952, 0.2497, 0.6287]], "relaxed_in": "r²SCAN+rVV10", "starting_structure": "a calculated one, made by putting other elements into a structure from the Materials Project or the Crystallography Open Database and relaxing it with the learned potential PET-OMat"}, "values": {"electron_mass_mₑ": 0.21, "electron_masses_by_direction_mₑ": {"in the ab plane": 0.2, "along c": 0.23}, "electron_density_of_states_mass_mₑ": 0.2, "effective_density_of_conduction_states_at_300_K_per_cm3": 2.2e+18, "conduction_bottom_at": "Γ", "distance_to_the_next_conduction_band_eV": 0.92, "hole_mass_mₑ": 1.4, "hole_masses_by_direction_mₑ": {"in the ab plane": 1.2, "along c": 2.5}, "hole_density_of_states_mass_mₑ": 3.9, "effective_density_of_valence_states_at_300_K_per_cm3": 1.9e+20, "valence_top_at": "near k = (0.05, 0.6, 0)", "distance_to_the_next_valence_band_eV": 0.14}, "ground_state": {"method": "r²SCAN+rVV10", "program": "dft", "energy_above_hull_meV_per_atom": 0, "magnetic_order": "none"}, "notes_on_the_results": {"notes": ["HSE06 puts the valence top at Γ, so the holes' masses may differ from these."]}, "run_times": {"this_property": ["r²SCAN+rVV10 single point with band energies, 3 runs (7 atoms, 4×4×4 k-mesh): from 8 s (bands at 1 k-point) to 31 s (bands at 107 k-points) on 4 vCPUs (AMD EPYC), summing to 55 s.", "r²SCAN+rVV10 single point with band energies, 4 runs (7 atoms, 4×4×4 k-mesh): from 14 s (bands at 255 k-points) to 21 s (bands at 284 k-points) on 16 vCPUs (AMD EPYC), summing to 69 s.", "BoltzTraP2, band interpolation and Boltzmann transport (7 atoms, 4 bands, 658 irreducible k-points): 30 s on 4 vCPUs (AMD EPYC).", "Together these used 24 vCPU-minutes."]}}